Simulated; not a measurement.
{"formula": "Ho2O3", "space_group": "P-3m1", "property": "refractive index and optical absorption", "method": {"name": "r²SCAN by independent particles, moved to HSE06's gap, without excitons, local fields, phonons or spin–orbit coupling", "program": "our DFT code", "known_error": "We have no test with 4f electrons held in the core, and in our tests on 54 other crystals with direct gaps over 1.2 eV, it missed the refractive index measured below the gap by 3% on average."}, "notes": ["The 4f electrons of Ho are held in the core, so every transition from or to them is missing, and the real crystal can absorb light below these onsets.", "The remaining notes are on the crystal's structure and ground state.", "Ho is calculated as trivalent, with its 4f electrons held in the core, so their moment and levels are left out. Its PAW file is pslibrary's, regenerated with an added f projector that was set by agreement with VASP.", "The gap in r²SCAN is usually too narrow, but the 4f levels that are left out, above all Pr's and Tb's, can really lie inside a wide gap, and make the real one narrower still."], "caution": "The crystal's structure or ground state is in some doubt; see the notes after the results.", "structure": {"cell": {"a": 3.63, "c": 5.781}, "sites": [["Ho", "2d", "1/3", "2/3", 0.2493], ["O", "1a", 0, 0, 0], ["O", "2d", "1/3", "2/3", 0.646]], "relaxed_in": "r²SCAN", "starting_structure": "a calculated one from the Open Quantum Materials Database"}, "values": {"refractive_index_at_long_wavelengths": 1.98, "electronic_permittivity": 3.93, "refractive_index_at_589_nm": 2.01, "refractive_index_at_589_nm_by_polarisation": {"across c": 2.03, "along c": 1.99}, "birefringence_at_long_wavelengths": 0.039, "birefringence_at_589_nm": 0.039, "abbe_number": 46, "onset_of_direct_absorption_at_1_per_μm_eV": 5.97, "onset_above_band_gap_eV": 0.14, "onset_of_direct_absorption_at_10_per_μm_eV": 6.33, "direct_absorption_at_589_nm_per_μm": 0, "efficiency_of_an_ideal_solar_cell_0.5_μm_thick_by_direct_absorption_percent": 0.0}, "measured": ["Measured on Ho2O3 (Ia-3): electronic permittivity 3.56 (optical region, evaporated thin film).", "Measured on Ho2O3 (phase not stated): electronic permittivity 3.56 (optical-region permittivity, evaporated thin film, amorphous or polycrystalline).", "Measured on Ho2O3 (C, Ia-3): refractive index 1.963 (at 589 nm).", "Measured on Ho2O3 (Ia-3): refractive index 1.96."], "ground_state": {"method": "r²SCAN", "program": "our DFT code", "energy_above_hull_meV_per_atom": 52, "magnetic_order_without_4f_moments": "none"}, "notes_on_the_results": {"notes": ["Every transition is moved up by 0.85 eV, which makes the least direct gap 5.93 eV, as in HSE06. The band gap in HSE06 is 5.83 eV, and without phonons nothing is absorbed between the two.", "The transition across r²SCAN's least direct gap, at Γ, is allowed: its Kane energy 2|p|²/m is 3.46 eV, as a mean over polarisations (0.00 across c and 10 along c).", "Some polarisation reaches 1 per μm at 5.93 eV, and at 6.28 eV all of them do, a spread of 0.35 eV. By axis, it is first reached at 6.28 eV across c and 5.93 eV along c.", "Up to 13 eV, the mean ε₂, smoothed by 0.1 eV, has peaks of 6.7 at 9.3 eV and 7.0 at 11.8 eV.", "The onsets share the error of HSE06's gap. In our tests on crystals other than halides to which it gave 4 to 6 eV, HSE06 missed 14 measured band gaps by 0.4 eV on average, nearly always too narrow, and 28 edges of absorption by as much, either way.", "The remaining notes are on the crystal's structure and ground state.", "The crystal lies 52 meV per atom above another structure of this formula, a measured one (COD 2101512) in space group Ia-3."]}, "run_times": {"this_property": ["Our DFT code, HSE06 single point with band energies (5 atoms, 100 k-points, bands at 4 k-points): 43 s on 16 vCPUs (AMD EPYC).", "Our DFT code, r²SCAN single point with independent-particle optics (5 atoms, 288 k-points, 46 bands, k·p interpolation between the k-points): 20 s on 4 vCPUs (AMD EPYC).", "Our DFT code, r²SCAN single point with independent-particle optics (5 atoms, 288 k-points, 1 k-point for the optics, 20 empty bands): 5 s on 4 vCPUs (AMD EPYC).", "Together these used 13 vCPU-minutes."]}}